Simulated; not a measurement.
{"formula": "Sc6CuC4", "space_group": "Cmcm", "property": "relaxed structure and formation energy", "method": {"name": "r²SCAN", "program": "dft", "known_error": "On alloys and other crystals with few anions or none in our tests, it missed measured formation enthalpies by 0.05 eV per atom and volumes by 1.5% on average. Its competing phases and elements may have used any of our builds. Put on one zero, their energies agreed within 0.13 meV per atom in nine of ten, but about one magnetic run in fifty ended in another state."}, "notes": ["A learned potential took the relaxation's first steps, and DFT finished it. No distortion of lower symmetry was looked for, except any that an order of spins or orbitals brings, so the crystal may be unstable against one.", "The hull is built from a list of measured and predicted phases of these elements, in the same method. Most of those were relaxed by a learned potential and then loosely by DFT, which in a few left the potential's cell as it was.", "In our tests the cohesive energies of 22 transition metals missed by 0.4 eV per atom on average, and a compound carries its elements' errors in proportion.", "The states at the Fermi level are averaged over about 0.1 eV.", "A label such as Sc1 counts that element's sites, in the structure's order.", "The formation energy is relative to hcp Sc (ferromagnetic in r²SCAN, unlike the real metal; the moments lower that metal by about 40 meV per Sc atom), fcc Cu and graphite.", "Our list of phases has no other structure of this formula, so none was compared."], "values": {"formation_energy_eV_per_atom": -0.481, "energy_above_hull_meV_per_atom": 109, "cohesive_energy_eV_per_atom": 5.8, "band_gap_eV": 0.0, "states_at_fermi_level_per_eV_per_atom": 0.28, "unenhanced_sommerfeld_coefficient_mJ_per_K2_per_mol_of_atoms": 0.67, "density_g_per_cm3": 3.84, "volume_Å3_per_atom": 15.01, "magnetic_order": "none", "dimensions_of_bonding": 3, "is_polar": false, "nearest_neighbours_Å": {"Sc–C": 2.18, "Sc–Cu": 2.73}, "neighbours": {"Sc1": "6 C (4 at 2.40 and 2 at 2.56 Å) and 12 Sc at 3.09 to 3.43 Å [ScC₆ octahedron]", "Sc2": "2 C at 2.21 Å (132° apart), 2 Cu at 2.74 Å and 10 Sc (4 at 3.37, 2 at 3.43 and 4 at 3.54 Å) [1 more Cu at 3.39 Å]", "Sc3": "5 C (1 at 2.28, 2 at 2.33 and 2 at 2.50 Å), 12 Sc at 3.13 to 3.54 Å and 1 Cu at 3.40 Å", "Sc4": "3 C (1 at 2.18 and 2 at 2.21 Å), 2 Cu at 2.73 Å and 10 Sc at 3.09 to 3.61 Å", "Cu": "9 Sc (6 at 2.73 to 2.74 and 3 at 3.39 to 3.40 Å)", "C1": "6 Sc (3 at 2.21, 2 at 2.50 and 1 at 2.56 Å)", "C2": "6 Sc at 2.18 to 2.40 Å"}, "shortest_distances_of_other_pairs_Å": {"Cu–Cu": 3.43}, "lowest_mixture_of_other_formulas": [{"formula": "Sc4C3", "space_group": "I-43d", "share_of_atoms": 0.742, "formation_energy_eV_per_atom": -0.641, "structure_is_from": "the Materials Project"}, {"formula": "Sc3Cu3C", "space_group": "Fd-3m", "share_of_atoms": 0.212, "formation_energy_eV_per_atom": -0.416, "structure_is_by_analogy": true}, {"formula": "Sc2C", "space_group": "R-3m", "share_of_atoms": 0.045, "formation_energy_eV_per_atom": -0.579, "structure_is_by_analogy": true}], "energy_above_that_mixture_meV_per_atom": 109}, "structure": {"cell": {"a": 3.428, "b": 11.058, "c": 17.417}, "sites": [["Sc", "4a", 0, 0, 0], ["Sc", "4c", 0, 0.1755, 0.25], ["Sc", "8f", 0, 0.2697, 0.5754], ["Sc", "8f", 0, 0.47, 0.1464], ["Cu", "4c", 0, 0.8688, 0.25], ["C", "8f", 0, 0.0946, 0.1342], ["C", "8f", 0, 0.363, 0.0413]], "relaxed_in": "r²SCAN", "before_relaxation": {"source": "a calculated one from the Alexandria database", "space_group": "Cmcm", "cell": {"a": 3.401, "b": 11.125, "c": 17.575}, "sites": [["Sc", "4a", 0, 0, 0], ["Sc", "4c", 0, 0.1673, 0.25], ["Sc", "8f", 0, 0.2714, 0.5758], ["Sc", "8f", 0, 0.4693, 0.1466], ["Cu", "4c", 0, 0.8608, 0.25], ["C", "8f", 0, 0.0954, 0.1319], ["C", "8f", 0, 0.3633, 0.0416]]}}, "notes_on_the_results": {"notes": ["Through its 2 to 6 C, each Sc shares edges with 0 to 12 Sc, and corners with 6 to 10 Sc (Sc–C–Sc 97 to 180°). That count leaves out Cu.", "No lower state came from starting with parallel spins. The relaxation ended with a net 0.27 μB in its cell of 22 atoms, which counts as only a trace, so the final run had no spin."]}, "run_times": {"relaxation_and_ground_state": ["The learned potential PET-MAD, first guess at the structure, which DFT may not use (22 atoms): 8 s on 4 vCPUs (AMD EPYC).", "r²SCAN single point, 2 runs (22 atoms): 29 s (120 k-points, light settings) and 50 s (40 k-points, spin-polarised) on 4 vCPUs (Intel Xeon).", "r²SCAN single point, 3 runs (22 atoms): from 19 s (120 k-points, spin-polarised, light settings) to 52 s (300 k-points) on 16 vCPUs, summing to 91 s.", "r²SCAN relaxation, 2 runs (22 atoms, 225 k-points, spin-polarised): 1.7 min (5 steps) and 2.9 min (6 steps) on 16 vCPUs (Intel Xeon).", "r²SCAN single point with band energies (22 atoms, 160 k-points, bands at 143 k-points): 23 s on 16 vCPUs (Intel Xeon).", "Together these used 1.8 vCPU-hours."]}}